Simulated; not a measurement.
{"material": "amorphous B₂O₃ on InGaAs₂", "family": "amorphous insulators on silicon, germanium and other cubic channels", "design": {"channel": "InGaAs2", "host": "B", "guest": null, "share": 0.4, "nitrogen": 0}, "what": "one periodic stack of amorphous B₂O₃ and InGaAs₂(001), with two interfaces", "formula": "Ga24In24As40B72O120", "method": "A stack is periodic, with two abrupt interfaces on InGaAs₂(001), and has no native oxide, interlayer, hydrogen or fixed charge. Both of the channel's faces end in Ga and In. The insulator has just enough extra anions to take the electrons of the faces' cut bonds. The channel is an unstrained, ordered cell of eight atoms, and not a random alloy. The insulator was melted and quenched between the faces by the learned potential PET-MAD, with every mass set to 25 u, under restraints that keep the channel whole, its back bonds free of anions, the anions apart and the film unpolarised. Then r²SCAN relaxed it for up to about eight steps at one k-point, with the channel's inner planes held, and lined up the two sides by the potentials at their atoms. The insulator's edges are medians over 6 cells of the glass alone, which PET-MAD quenched and r²SCAN relaxed. They are from PBE0 with 1/ε∞ of exact exchange, in one snapshot of PET-MAD's zero-point and 300 K vibrations. The channel's edges are HSE06's at r²SCAN's lattice, with the valence edge raised as spin–orbit coupling raises r²SCAN's. The code is our DFT code, but for the channel's lattice and spin–orbit shift and the glass's ε∞, which are VASP's.", "check_against_measurements": {"summary": "This method failed its check, against internal photoemission from one group on 12 channels and photoemission from seven groups on silicon. Between channels, a change in the insulator's conduction edge over the channel's valence edge was 0.68 eV off (root mean square), where 0.5 was allowed and predicting no change gives 0.70. A change of insulator was 0.69 eV off for electrons, against 0.64, and 0.87 for holes, against 0.92. Without silica, both were about twice as far off as predicting no change. Against internal photoemission, the conduction edges of insulators other than silica lay 0.5 eV too low on silicon, on average, and 0.5 eV too high on germanium. Barriers for holes were 0.7 eV too high on average, and Al₂O₃'s and HfO₂'s on silicon 0.9 to 2.3 eV too high. Nine of the alloy channels weren't compared, SiGe among them. The channel's gap, which the barrier for electrons subtracts, is unchecked, as are the density, the permittivity and the bonds.", "properties": {}}, "caveats": ["The potential feels no long-range field, and it sets where the ions near the interface end up, and so the interface's dipole. Melting eight pairs again in r²SCAN moved their mean barriers by up to 0.7 eV, and the standard errors leave that out.", "A stack has a gap if r²SCAN gives it over 0.3 eV at its one k-point. The others are averaged in, and the mean is unsound if they are the majority.", "By our own rule, a cell is partly crystallised if its cations' strongest Bragg peak is over half a perfect crystal's. Glassy ones have 0.15 to 0.4 of it, and some lie between.", "The hybrid's gaps of these glasses can miss those of real films by about 2 eV either way. Silica's is 9.9 eV against a measured 8.9 (Afanas'ev and Stesmans, 2000)."], "this_stack": {"electron_barrier_ev": 5.346, "hole_barrier_ev": 4.517, "r2scan_gap_at_one_k_point_ev": 1.483}, "mean_of_all_stacks": {"electron_barrier_ev": 5.059, "hole_barrier_ev": 4.804, "percent_with_a_gap": 100.0}, "partly_crystallised": false, "strongest_bragg_peak_of_the_cations": 0.114, "mean_atom_of_the_channel_faces": {"bonds_to_insulator_anions": 2.0, "bonds_to_insulator_cations": 0.0, "bonds_along_the_face": 0.0, "share_with_under_four_bonds": 0.125}, "largest_force_left_ev_angstrom": 0.09, "quench_ps": 14.1, "structure_from_learned_potential": {"lattice_angstrom": [[11.782, 0.0, 0.0], [0.0, 11.782, 0.0], [0.0, 0.0, 36.82]], "sites_fractional": [["Ga", 0.0101, 0.0168, 0.3965], ["In", 0.2771, 0.2811, 0.395], ["Ga", 0.9965, 0.4997, 0.3941], ["In", 0.2813, 0.7792, 0.3961], ["Ga", 0.5394, 0.0611, 0.4085], ["In", 0.7447, 0.2793, 0.4075], ["Ga", 0.5183, 0.4797, 0.393], ["In", 0.7194, 0.7275, 0.3881], ["As", 0.1177, 0.3781, 0.3577], ["As", 0.3998, 0.1326, 0.3617], ["As", 0.1168, 0.8763, 0.3592], ["As", 0.3941, 0.6268, 0.3601], ["As", 0.626, 0.3644, 0.3525], ["As", 0.8836, 0.144, 0.3635], ["As", 0.6052, 0.8924, 0.3631], ["As", 0.8872, 0.6297, 0.3564], ["Ga", 0.9998, 0.2471, 0.32], ["In", 0.2553, 0.0055, 0.3216], ["Ga", 0.006, 0.7575, 0.3182], ["In", 0.2546, 0.508, 0.3197], ["Ga", 0.4999, 0.248, 0.3171], ["In", 0.7559, 0.0077, 0.3231], ["Ga", 0.5024, 0.7558, 0.3201], ["In", 0.7526, 0.5023, 0.3171], ["As", 0.1151, 0.125, 0.28], ["As", 0.385, 0.375, 0.28], ["As", 0.1151, 0.625, 0.28], ["As", 0.385, 0.875, 0.28], ["As", 0.6151, 0.125, 0.28], ["As", 0.885, 0.375, 0.28], ["As", 0.6151, 0.625, 0.28], ["As", 0.885, 0.875, 0.28], ["Ga", 0.0, 0.0, 0.24], ["In", 0.25, 0.25, 0.24], ["Ga", 0.0, 0.5, 0.24], ["In", 0.25, 0.75, 0.24], ["Ga", 0.5, 0.0, 0.24], ["In", 0.75, 0.25, 0.24], ["Ga", 0.5, 0.5, 0.24], ["In", 0.75, 0.75, 0.24], ["As", 0.1151, 0.375, 0.2], ["As", 0.385, 0.125, 0.2], ["As", 0.1151, 0.875, 0.2], ["As", 0.385, 0.625, 0.2], ["As", 0.6151, 0.375, 0.2], ["As", 0.885, 0.125, 0.2], ["As", 0.6151, 0.875, 0.2], ["As", 0.885, 0.625, 0.2], ["Ga", 0.0, 0.25, 0.16], ["In", 0.25, 0.0, 0.16], ["Ga", 0.0, 0.75, 0.16], ["In", 0.25, 0.5, 0.16], ["Ga", 0.5, 0.25, 0.16], ["In", 0.75, 0.0, 0.16], ["Ga", 0.5, 0.75, 0.16], ["In", 0.75, 0.5, 0.16], ["As", 0.1151, 0.125, 0.12], ["As", 0.385, 0.375, 0.12], ["As", 0.1151, 0.625, 0.12], ["As", 0.385, 0.875, 0.12], ["As", 0.6151, 0.125, 0.12], ["As", 0.885, 0.375, 0.12], ["As", 0.6151, 0.625, 0.12], ["As", 0.885, 0.875, 0.12], ["Ga", 0.0015, 0.9968, 0.0804], ["In", 0.2531, 0.2513, 0.079], ["Ga", 0.9987, 0.5007, 0.0797], ["In", 0.2534, 0.7469, 0.0784], ["Ga", 0.4979, 0.0005, 0.0815], ["In", 0.7542, 0.2488, 0.0789], ["Ga", 0.5045, 0.4917, 0.0804], ["In", 0.7571, 0.748, 0.0793], ["As", 0.1128, 0.3727, 0.0384], ["As", 0.3952, 0.1266, 0.0402], ["As", 0.1219, 0.8824, 0.0391], ["As", 0.377, 0.6003, 0.0394], ["As", 0.6279, 0.3822, 0.0391], ["As", 0.8836, 0.1126, 0.0399], ["As", 0.6111, 0.8759, 0.0415], ["As", 0.8974, 0.6291, 0.0388], ["Ga", 0.0087, 0.2281, 0.0018], ["In", 0.2446, 0.023, 0.0004], ["Ga", 0.0326, 0.7396, 0.9992], ["In", 0.2292, 0.4917, 0.9915], ["Ga", 0.5322, 0.2351, 0.0029], ["In", 0.7453, 0.9895, 0.9985], ["Ga", 0.5296, 0.7085, 0.0132], ["In", 0.7409, 0.532, 0.9976], ["O", 0.7416, 0.6701, 0.8091], ["O", 0.2299, 0.8348, 0.9548], ["B", 0.1073, 0.5438, 0.7261], ["B", 0.2032, 0.3327, 0.8306], ["O", 0.6653, 0.8713, 0.6289], ["O", 0.0917, 0.5814, 0.4235], ["O", 0.4809, 0.676, 0.8971], ["O", 0.2135, 0.9989, 0.6329], ["B", 0.1588, 0.1422, 0.4468], ["B", 0.8406, 0.5051, 0.6577], ["B", 0.8254, 0.7367, 0.7944], ["O", 0.8447, 0.2681, 0.8927], ["O", 0.3638, 0.664, 0.8451], ["B", 0.8668, 0.831, 0.6992], ["B", 0.917, 0.5413, 0.8659], ["O", 0.3986, 0.2783, 0.6133], ["B", 0.2638, 0.6982, 0.472], ["B", 0.3921, 0.9508, 0.4507], ["B", 0.473, 0.3424, 0.593], ["B", 0.4713, 0.6658, 0.8599], ["B", 0.0799, 0.6867, 0.4364], ["B", 0.6595, 0.5235, 0.4409], ["O", 0.6398, 0.4138, 0.4332], ["O", 0.2349, 0.6591, 0.5045], ["O", 0.7402, 0.306, 0.9596], ["O", 0.5045, 0.5358, 0.7072], ["O", 0.1699, 0.6119, 0.8451], ["B", 0.8376, 0.1559, 0.9018], ["B", 0.435, 0.0617, 0.5658], ["B", 0.968, 0.0676, 0.8555], ["O", 0.9418, 0.2849, 0.9619], ["O", 0.0574, 0.9957, 0.6801], ["B", 0.4643, 0.5132, 0.6729], ["B", 0.9659, 0.8528, 0.4537], ["B", 0.5411, 0.4336, 0.7988], ["B", 0.3173, 0.4476, 0.5707], ["O", 0.7454, 0.2397, 0.7163], ["O", 0.4822, 0.0213, 0.4522], ["O", 0.9435, 0.9484, 0.4356], ["B", 0.8694, 0.9553, 0.8031], ["O", 0.1135, 0.3677, 0.4713], ["O", 0.1675, 0.4334, 0.8169], ["B", 0.6651, 0.6512, 0.4929], ["O", 0.239, 0.2309, 0.4483], ["O", 0.9772, 0.7454, 0.9541], ["B", 0.3812, 0.2983, 0.7971], ["B", 0.7225, 0.3513, 0.8093], ["O", 0.2219, 0.1896, 0.6135], ["O", 0.7702, 0.1243, 0.931], ["B", 0.6474, 0.5138, 0.6403], ["B", 0.8385, 0.2618, 0.5033], ["B", 0.4642, 0.635, 0.4731], ["O", 0.5023, 0.3445, 0.7249], ["O", 0.045, 0.4465, 0.7291], ["B", 0.5008, 0.2439, 0.7437], ["B", 0.5969, 0.1874, 0.593], ["B", 0.4074, 0.7296, 0.9195], ["O", 0.6312, 0.412, 0.8217], ["B", 0.939, 0.4333, 0.7149], ["O", 0.6189, 0.6001, 0.4142], ["O", 0.853, 0.1493, 0.506], ["O", 0.6784, 0.8171, 0.566], ["O", 0.3412, 0.6705, 0.9449], ["O", 0.6669, 0.1324, 0.4182], ["O", 0.8915, 0.0717, 0.884], ["O", 0.8616, 0.9637, 0.5277], ["B", 0.1241, 0.1997, 0.8783], ["B", 0.2671, 0.5784, 0.6828], ["O", 0.8269, 0.857, 0.6658], ["B", 0.8937, 0.405, 0.4576], ["B", 0.3754, 0.2916, 0.9433], ["B", 0.3202, 0.8999, 0.9403], ["O", 0.582, 0.303, 0.5918], ["O", 0.8406, 0.8441, 0.8075], ["O", 0.9205, 0.7295, 0.7046], ["B", 0.6184, 0.8382, 0.5972], ["O", 0.5552, 0.6901, 0.4874], ["B", 0.6751, 0.6775, 0.8398], ["O", 0.2817, 0.54, 0.5519], ["B", 0.1092, 0.5187, 0.8349], ["O", 0.8293, 0.336, 0.532], ["O", 0.3576, 0.049, 0.5932], ["O", 0.366, 0.3526, 0.9121], ["O", 0.1275, 0.1088, 0.4136], ["O", 0.4304, 0.226, 0.7725], ["O", 0.3514, 0.5176, 0.6655], ["B", 0.4228, 0.7913, 0.6166], ["B", 0.8201, 0.7138, 0.8894], ["B", 0.9587, 0.6912, 0.7378], ["B", 0.0615, 0.451, 0.4903], ["O", 0.534, 0.1186, 0.5707], ["B", 0.2928, 0.4439, 0.9105], ["O", 0.5576, 0.4895, 0.7669], ["O", 0.8559, 0.8959, 0.7296], ["B", 0.8405, 0.3363, 0.5675], ["O", 0.2814, 0.2371, 0.9583], ["B", 0.2854, 0.2826, 0.605], ["O", 0.1223, 0.1417, 0.9777], ["B", 0.222, 0.3141, 0.4795], ["O", 0.9504, 0.4734, 0.481], ["B", 0.7752, 0.3155, 0.7423], ["O", 0.9705, 0.8411, 0.4904], ["B", 0.8423, 0.0748, 0.5349], ["O", 0.3945, 0.4117, 0.4203], ["O", 0.4733, 0.2931, 0.9618], ["O", 0.1836, 0.7405, 0.4475], ["B", 0.3144, 0.7317, 0.6454], ["O", 0.242, 0.3746, 0.5872], ["O", 0.2196, 0.4683, 0.9378], ["O", 0.8561, 0.4685, 0.9622], ["O", 0.8239, 0.7942, 0.9158], ["O", 0.8858, 0.4203, 0.4207], ["O", 0.1645, 0.2978, 0.8642], ["B", 0.7703, 0.0815, 0.6007], ["O", 0.842, 0.4606, 0.8778], ["O", 0.6255, 0.6502, 0.982], ["B", 0.5197, 0.4565, 0.7335], ["O", 0.7348, 0.697, 0.5178], ["O", 0.28, 0.2681, 0.8121], ["B", 0.1642, 0.1471, 0.5118], ["O", 0.4202, 0.0144, 0.5322], ["O", 0.9244, 0.4685, 0.6799], ["O", 0.1365, 0.1758, 0.9145], ["O", 0.8075, 0.3193, 0.8321], ["O", 0.997, 0.5055, 0.8414], ["B", 0.1313, 0.0006, 0.657], ["O", 0.8216, 0.9964, 0.6194], ["O", 0.0683, 0.1251, 0.8563], ["B", 0.3868, 0.4396, 0.457], ["O", 0.2377, 0.6804, 0.6671], ["O", 0.3133, 0.395, 0.4805], ["B", 0.246, 0.7211, 0.9601], ["O", 0.4353, 0.395, 0.8084], ["B", 0.8504, 0.3554, 0.9598], ["O", 0.7282, 0.4785, 0.6643], ["O", 0.8533, 0.8895, 0.9722], ["O", 0.5347, 0.4898, 0.6446], ["O", 0.8535, 0.3501, 0.6], ["O", 0.1094, 0.5096, 0.5183], ["B", 0.7889, 0.6078, 0.6054], ["O", 0.9849, 0.7505, 0.4347], ["O", 0.3297, 0.0059, 0.9518], ["O", 0.4289, 0.7581, 0.6531], ["O", 0.9453, 0.0025, 0.8264], ["O", 0.3353, 0.9177, 0.4821], ["B", 0.7998, 0.9892, 0.7414], ["O", 0.7243, 0.0426, 0.7196], ["O", 0.2144, 0.5345, 0.712], ["O", 0.6764, 0.5776, 0.6104], ["O", 0.7101, 0.5672, 0.4711], ["O", 0.2468, 0.9076, 0.5379], ["O", 0.3967, 0.8455, 0.9181], ["O", 0.373, 0.6965, 0.4591], ["B", 0.2663, 0.0825, 0.6125], ["O", 0.5604, 0.6577, 0.8365], ["O", 0.216, 0.2488, 0.5126], ["B", 0.7717, 0.9103, 0.6389], ["B", 0.8315, 0.3501, 0.867], ["O", 0.0652, 0.6443, 0.7381], ["O", 0.9116, 0.6497, 0.8785], ["O", 0.565, 0.1544, 0.7321], ["O", 0.1235, 0.0996, 0.4793], ["O", 0.354, 0.9169, 0.4176], ["O", 0.8567, 0.3941, 0.7375], ["B", 0.7189, 0.1938, 0.9558], ["O", 0.1502, 0.0829, 0.5423], ["O", 0.8151, 0.6705, 0.5754], ["O", 0.8697, 0.5761, 0.6295], ["B", 0.9601, 0.9073, 0.5205], ["O", 0.0475, 0.9097, 0.5448], ["B", 0.7403, 0.728, 0.5536], ["O", 0.4629, 0.5204, 0.4702], ["B", 0.6764, 0.1477, 0.7229], ["B", 0.1482, 0.9647, 0.5415], ["B", 0.3374, 0.9478, 0.5178], ["O", 0.3043, 0.5082, 0.8799], ["O", 0.4328, 0.4297, 0.5723], ["B", 0.1809, 0.1899, 0.9478], ["O", 0.7167, 0.7023, 0.873], ["B", 0.2789, 0.5951, 0.8571], ["O", 0.8946, 0.6912, 0.7686], ["O", 0.8214, 0.0225, 0.7766], ["B", 0.8842, 0.8105, 0.9472], ["O", 0.6476, 0.1394, 0.9806], ["O", 0.1746, 0.6643, 0.9833], ["B", 0.2083, 0.5654, 0.5251], ["O", 0.6793, 0.1391, 0.614], ["O", 0.8368, 0.3076, 0.4686], ["O", 0.3081, 0.7679, 0.6094], ["O", 0.5026, 0.8275, 0.5934], ["O", 0.719, 0.309, 0.7748], ["O", 0.8086, 0.1178, 0.5671]]}, "structure_after_r2scan": {"lattice_angstrom": [[11.782, 0.0, 0.0], [0.0, 11.782, 0.0], [0.0, 0.0, 36.82]], "sites_fractional": [["Ga", 0.0069, 0.0115, 0.397], ["In", 0.2734, 0.2736, 0.3947], ["Ga", 0.99, 0.4866, 0.3971], ["In", 0.2731, 0.7755, 0.3985], ["Ga", 0.5269, 0.0536, 0.4088], ["In", 0.7359, 0.2673, 0.409], ["Ga", 0.5024, 0.4863, 0.3901], ["In", 0.7113, 0.7148, 0.3906], ["As", 0.1137, 0.3728, 0.3587], ["As", 0.3958, 0.1287, 0.3604], ["As", 0.1137, 0.8713, 0.3599], ["As", 0.3852, 0.6292, 0.3594], ["As", 0.6194, 0.3619, 0.355], ["As", 0.8803, 0.1399, 0.364], ["As", 0.6036, 0.8839, 0.3638], ["As", 0.8834, 0.622, 0.3593], ["Ga", 0.9964, 0.2436, 0.3202], ["In", 0.2512, 0.0015, 0.3216], ["Ga", 0.0008, 0.7508, 0.3192], ["In", 0.249, 0.502, 0.3199], ["Ga", 0.499, 0.247, 0.3173], ["In", 0.7531, 0.0027, 0.324], ["Ga", 0.5029, 0.7547, 0.3199], ["In", 0.7485, 0.4975, 0.3184], ["As", 0.1151, 0.125, 0.28], ["As", 0.385, 0.375, 0.28], ["As", 0.1151, 0.625, 0.28], ["As", 0.385, 0.875, 0.28], ["As", 0.6151, 0.125, 0.28], ["As", 0.885, 0.375, 0.28], ["As", 0.6151, 0.625, 0.28], ["As", 0.885, 0.875, 0.28], ["Ga", 0.0, 0.0, 0.24], ["In", 0.25, 0.25, 0.24], ["Ga", 0.0, 0.5, 0.24], ["In", 0.25, 0.75, 0.24], ["Ga", 0.5, 0.0, 0.24], ["In", 0.75, 0.25, 0.24], ["Ga", 0.5, 0.5, 0.24], ["In", 0.75, 0.75, 0.24], ["As", 0.1151, 0.375, 0.2], ["As", 0.385, 0.125, 0.2], ["As", 0.1151, 0.875, 0.2], ["As", 0.385, 0.625, 0.2], ["As", 0.6151, 0.375, 0.2], ["As", 0.885, 0.125, 0.2], ["As", 0.6151, 0.875, 0.2], ["As", 0.885, 0.625, 0.2], ["Ga", 0.0, 0.25, 0.16], ["In", 0.25, 0.0, 0.16], ["Ga", 0.0, 0.75, 0.16], ["In", 0.25, 0.5, 0.16], ["Ga", 0.5, 0.25, 0.16], ["In", 0.75, 0.0, 0.16], ["Ga", 0.5, 0.75, 0.16], ["In", 0.75, 0.5, 0.16], ["As", 0.1151, 0.125, 0.12], ["As", 0.385, 0.375, 0.12], ["As", 0.1151, 0.625, 0.12], ["As", 0.385, 0.875, 0.12], ["As", 0.6151, 0.125, 0.12], ["As", 0.885, 0.375, 0.12], ["As", 0.6151, 0.625, 0.12], ["As", 0.885, 0.875, 0.12], ["Ga", 0.9987, 0.9989, 0.0806], ["In", 0.2497, 0.2542, 0.0792], ["Ga", 0.9984, 0.5009, 0.0795], ["In", 0.2504, 0.7493, 0.0787], ["Ga", 0.4969, 0.0012, 0.0819], ["In", 0.7504, 0.2528, 0.0793], ["Ga", 0.5023, 0.4938, 0.0805], ["In", 0.7556, 0.7489, 0.0793], ["As", 0.1109, 0.3751, 0.0378], ["As", 0.3908, 0.1261, 0.0415], ["As", 0.1147, 0.8806, 0.0395], ["As", 0.374, 0.603, 0.0395], ["As", 0.6225, 0.3839, 0.0391], ["As", 0.8796, 0.1166, 0.0408], ["As", 0.6073, 0.8759, 0.0417], ["As", 0.8936, 0.6278, 0.0388], ["Ga", 0.0035, 0.2304, 0.0021], ["In", 0.2366, 0.0244, 0.0028], ["Ga", 0.0237, 0.7401, 0.9984], ["In", 0.2313, 0.4959, 0.9915], ["Ga", 0.5242, 0.235, 0.0039], ["In", 0.7408, 0.9933, 0.0003], ["Ga", 0.527, 0.7086, 0.013], ["In", 0.7372, 0.5309, 0.9972], ["O", 0.7248, 0.6991, 0.809], ["O", 0.2173, 0.8396, 0.9553], ["B", 0.07, 0.5221, 0.7309], ["B", 0.1717, 0.34, 0.8347], ["O", 0.6279, 0.8382, 0.6307], ["O", 0.0812, 0.5695, 0.4271], ["O", 0.4702, 0.6874, 0.8972], ["O", 0.1476, 0.0026, 0.6349], ["B", 0.1594, 0.1332, 0.4464], ["B", 0.7988, 0.4918, 0.6679], ["B", 0.8177, 0.7564, 0.7958], ["O", 0.8206, 0.2959, 0.8954], ["O", 0.3476, 0.6704, 0.8469], ["B", 0.828, 0.8124, 0.7014], ["B", 0.8864, 0.5604, 0.8687], ["O", 0.3592, 0.2633, 0.6167], ["B", 0.2449, 0.6771, 0.4773], ["B", 0.3884, 0.9462, 0.4523], ["B", 0.4409, 0.3207, 0.5973], ["B", 0.4568, 0.6807, 0.8601], ["B", 0.0745, 0.6767, 0.4384], ["B", 0.659, 0.5088, 0.4435], ["O", 0.6583, 0.3969, 0.4406], ["O", 0.183, 0.6313, 0.5039], ["O", 0.7372, 0.306, 0.965], ["O", 0.4625, 0.53, 0.7075], ["O", 0.155, 0.6146, 0.8543], ["B", 0.8107, 0.1799, 0.8993], ["B", 0.3857, 0.041, 0.5721], ["B", 0.9404, 0.0944, 0.8511], ["O", 0.9386, 0.2852, 0.9616], ["O", 0.9955, 0.9819, 0.6825], ["B", 0.4244, 0.4889, 0.6745], ["B", 0.9593, 0.8474, 0.4545], ["B", 0.4967, 0.4392, 0.7999], ["B", 0.2976, 0.4376, 0.5726], ["O", 0.7067, 0.2214, 0.7242], ["O", 0.4594, 0.0362, 0.453], ["O", 0.941, 0.9436, 0.4363], ["B", 0.849, 0.9754, 0.7996], ["O", 0.1159, 0.3566, 0.4702], ["O", 0.1393, 0.4432, 0.8224], ["B", 0.6574, 0.6342, 0.4987], ["O", 0.2418, 0.2194, 0.4481], ["O", 0.9627, 0.745, 0.9538], ["B", 0.3372, 0.2983, 0.7975], ["B", 0.671, 0.3546, 0.8137], ["O", 0.1752, 0.1909, 0.6151], ["O", 0.7505, 0.1375, 0.9286], ["B", 0.6099, 0.4897, 0.6456], ["B", 0.8136, 0.2235, 0.5021], ["B", 0.4554, 0.6161, 0.4812], ["O", 0.4693, 0.3425, 0.7279], ["O", 0.9985, 0.4363, 0.7415], ["B", 0.4585, 0.2407, 0.7454], ["B", 0.5576, 0.1574, 0.5999], ["B", 0.397, 0.7398, 0.9199], ["O", 0.5843, 0.4237, 0.8242], ["B", 0.894, 0.4206, 0.7267], ["O", 0.6146, 0.5781, 0.4146], ["O", 0.8219, 0.111, 0.5075], ["O", 0.6203, 0.7786, 0.568], ["O", 0.3362, 0.68, 0.9465], ["O", 0.6612, 0.1154, 0.4157], ["O", 0.8543, 0.1035, 0.8761], ["O", 0.8189, 0.9268, 0.531], ["B", 0.1059, 0.2033, 0.8812], ["B", 0.2281, 0.539, 0.6862], ["O", 0.7901, 0.8287, 0.6672], ["B", 0.8923, 0.3677, 0.4594], ["B", 0.3678, 0.289, 0.9438], ["B", 0.3062, 0.9066, 0.9409], ["O", 0.5463, 0.2727, 0.597], ["O", 0.8409, 0.8634, 0.8081], ["O", 0.8979, 0.7224, 0.7083], ["B", 0.5711, 0.8109, 0.6], ["O", 0.545, 0.668, 0.4972], ["B", 0.6572, 0.7103, 0.8391], ["O", 0.2703, 0.5308, 0.5521], ["B", 0.0879, 0.5276, 0.8427], ["O", 0.7812, 0.3011, 0.5279], ["O", 0.296, 0.0366, 0.5953], ["O", 0.3608, 0.3455, 0.9115], ["O", 0.1298, 0.0989, 0.4131], ["O", 0.383, 0.2241, 0.7729], ["O", 0.311, 0.4768, 0.6688], ["B", 0.3802, 0.7737, 0.6232], ["B", 0.7967, 0.7426, 0.8903], ["B", 0.9426, 0.6876, 0.7408], ["B", 0.054, 0.4203, 0.4936], ["O", 0.4872, 0.0844, 0.5823], ["B", 0.2937, 0.4411, 0.9101], ["O", 0.515, 0.4958, 0.7681], ["O", 0.7968, 0.8752, 0.7308], ["B", 0.7892, 0.3248, 0.5625], ["O", 0.2722, 0.2384, 0.9589], ["B", 0.2478, 0.2779, 0.6073], ["O", 0.1157, 0.1404, 0.9792], ["B", 0.2238, 0.3031, 0.4792], ["O", 0.9405, 0.4315, 0.486], ["B", 0.7279, 0.2985, 0.7506], ["O", 0.9512, 0.8359, 0.4912], ["B", 0.7978, 0.0392, 0.5364], ["O", 0.3927, 0.4037, 0.4195], ["O", 0.465, 0.2927, 0.9628], ["O", 0.182, 0.7265, 0.4488], ["B", 0.2787, 0.7037, 0.6524], ["O", 0.2148, 0.3731, 0.5889], ["O", 0.2252, 0.4725, 0.9378], ["O", 0.8516, 0.4691, 0.9612], ["O", 0.8066, 0.8155, 0.9187], ["O", 0.8912, 0.3922, 0.4232], ["O", 0.1413, 0.3065, 0.8692], ["B", 0.7285, 0.0493, 0.6021], ["O", 0.8003, 0.4858, 0.876], ["O", 0.6243, 0.6525, 0.9821], ["B", 0.4809, 0.4563, 0.7351], ["O", 0.7254, 0.6654, 0.5266], ["O", 0.2375, 0.2705, 0.8137], ["B", 0.1565, 0.1409, 0.5114], ["O", 0.3818, 0.9982, 0.5374], ["O", 0.8795, 0.4606, 0.6921], ["O", 0.1288, 0.1678, 0.9158], ["O", 0.7589, 0.33, 0.8361], ["O", 0.9754, 0.5181, 0.8491], ["B", 0.0678, 0.9956, 0.6593], ["O", 0.7825, 0.962, 0.6188], ["O", 0.0459, 0.1355, 0.8582], ["B", 0.3875, 0.4281, 0.4565], ["O", 0.2047, 0.6463, 0.673], ["O", 0.3155, 0.3828, 0.4803], ["B", 0.2376, 0.7268, 0.9608], ["O", 0.3924, 0.3952, 0.8077], ["B", 0.8467, 0.3558, 0.9605], ["O", 0.6873, 0.457, 0.6713], ["O", 0.8574, 0.8975, 0.9757], ["O", 0.498, 0.4582, 0.6478], ["O", 0.7976, 0.3554, 0.5939], ["O", 0.0977, 0.4661, 0.5246], ["B", 0.7526, 0.5948, 0.6149], ["O", 0.9834, 0.7453, 0.4363], ["O", 0.3177, 0.0111, 0.9534], ["O", 0.3986, 0.6983, 0.6522], ["O", 0.9207, 0.0424, 0.8191], ["O", 0.3231, 0.9134, 0.4817], ["B", 0.7511, 0.9766, 0.7402], ["O", 0.6689, 0.0263, 0.7198], ["O", 0.1687, 0.4914, 0.7135], ["O", 0.6413, 0.5578, 0.6172], ["O", 0.7056, 0.5696, 0.472], ["O", 0.2058, 0.8951, 0.5314], ["O", 0.3813, 0.8545, 0.9176], ["O", 0.3588, 0.6769, 0.4738], ["B", 0.2089, 0.0801, 0.6147], ["O", 0.5439, 0.6836, 0.8358], ["O", 0.2155, 0.2384, 0.5124], ["B", 0.7346, 0.8777, 0.6396], ["B", 0.7939, 0.3723, 0.8688], ["O", 0.0448, 0.6314, 0.7386], ["O", 0.8818, 0.6698, 0.88], ["O", 0.5176, 0.1479, 0.7334], ["O", 0.1183, 0.0937, 0.4786], ["O", 0.3801, 0.8889, 0.4201], ["O", 0.8125, 0.3752, 0.7483], ["B", 0.7085, 0.1977, 0.9572], ["O", 0.1317, 0.0794, 0.5416], ["O", 0.7798, 0.6676, 0.5876], ["O", 0.8304, 0.5632, 0.6403], ["B", 0.9276, 0.8944, 0.522], ["O", 0.0108, 0.9217, 0.5461], ["B", 0.7071, 0.7052, 0.561], ["O", 0.4649, 0.5075, 0.4691], ["B", 0.6295, 0.1343, 0.7259], ["B", 0.1168, 0.9627, 0.5397], ["B", 0.3066, 0.9373, 0.5174], ["O", 0.3059, 0.5041, 0.8791], ["O", 0.4106, 0.4104, 0.5757], ["B", 0.1736, 0.1866, 0.9489], ["O", 0.6966, 0.7478, 0.8717], ["B", 0.2688, 0.5962, 0.8604], ["O", 0.8913, 0.7004, 0.7736], ["O", 0.7867, 0.0247, 0.7722], ["B", 0.8753, 0.8193, 0.9489], ["O", 0.639, 0.139, 0.9815], ["O", 0.1664, 0.6662, 0.9829], ["B", 0.1848, 0.5406, 0.5277], ["O", 0.6461, 0.1104, 0.6189], ["O", 0.8394, 0.2646, 0.4678], ["O", 0.2615, 0.7823, 0.6244], ["O", 0.4537, 0.8187, 0.5997], ["O", 0.6611, 0.2982, 0.7812], ["O", 0.7549, 0.0847, 0.5672]]}, "definitions": "The barrier for holes is the channel's valence edge less the insulator's, and that for electrons is the insulator's conduction edge less the channel's. By our own rule, the glass's valence edge passes over one filled level for every 20 anions, which in oxides usually puts it 0.2 to 0.7 eV under the highest, and with nitrogen can put it further. Its conduction edge passes over up to as many empty levels that are spread over fewer than ten atoms.", "run_times": ["r²SCAN and HSE06 on the channel's crystal in our DFT code (8 atoms): 279 s on 16 vCPUs (AMD EPYC).", "melt, quench and vibrations of the glass with PET-MAD, 6 runs (130 atoms): 1,594 to 1,760 s each on 4 vCPUs (Intel Xeon).", "r²SCAN relaxation of the glass in our DFT code, 6 runs (130 atoms): 505 to 1,236 s each on 16 vCPUs (AMD EPYC, Intel Xeon).", "levels of the glass in our DFT code, once with HSE06 and twice with dielectric-dependent PBE0, 6 runs (130 atoms): 222 to 370 s each on 16 vCPUs (AMD EPYC, Intel Xeon).", "melt and quench of the insulator on the channel with PET-MAD, 10 runs (280 atoms): 721 to 2,027 s each on 16 vCPUs (AMD EPYC, Intel Xeon).", "r²SCAN relaxation of the stack in our DFT code, 10 runs (280 atoms): 276 to 573 s each on 16 vCPUs (AMD EPYC, Intel Xeon)."]}